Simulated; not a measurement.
{"title": "The resistivity that dilute Ga adds to Ta", "method": "Plane-wave PAW DFT in our DFT code, at 570 eV with a Fermi–Dirac smearing of 0.1 eV. In a small cell of 64 sites, r²SCAN relaxed each defect from one or more shaken starts with no symmetry, and the lowest end was searched for lower electronic and magnetic states in each functional but LAK, which is run without spin, and only where r²SCAN finds no moment. A moment that gains under 0.01 eV is dropped. That form, and up to two within 0.2 eV of it, were then relaxed with their symmetry held in a large cell of 216 sites at the crystal's own lattice, which chose between them. The resistivity is that of a lone defect in the infinite metal, to all orders in the large cell's self-consistent potential (on 4×4×4 k-points), and is averaged over its equivalent sites and orientations. One at.% is one defect for each 100 of the crystal's atoms. PBEsol, RPBE and LAK take the same structure, scaled to their own volume of the crystal. It's the cold, dilute limit, with no phonons, clusters or Kondo effect, and with no spin–orbit coupling unless that is named.", "our tests": "In our r²SCAN tests on about ten symmetric defects in six good metals, a denser mesh or a smearing of 0.04 eV changed the resistivity by at most 2%, and a cell of half the size by at most 4% (or 5% for one very weak scatterer). On 28 impurities' places, about twice as many fresh starts of the same kinds found nothing lower by more than about 0.01 eV, but other kinds of start often did. The functionals' spread is no bound on the error. Where H, B, C, N, O, F, P, S, Cl or Ar stands for a host atom, it was also searched from farther off that site. That found a lower form or pair at about one site in five, as their records say. Other guests had that search only in a few roomy hosts. About 600 of the searched sites also had a wider search in VASP, which led to a still lower form or pair at about 4% of them, so some of the rest probably have one too.", "lab check": "This method passed its lab check on elemental metals. The main method differed from the measured residual resistivities of 67 solutes and vacancies, in 12 elemental metals, by 30% on average, where our limit for passing is 35%. The 6 vacancies were off by a factor of 1.6 on average (5 too high), and the 12 solutes in cobalt by a factor of 1.6 on average (11 too low). The worst was a magnetic solute, too low by a factor of 4.9 in r²SCAN, but within a quarter in three other functionals. The main method differed from 6 less certain values, among them Ru's only two, by a factor of 2.3 on average. We found no measurement for Rh, Ir or a compound.", "host": {"formula": "Ta", "structure": "bcc", "space group": "Im-3m (229)", "a, b and c in r²SCAN, Å": [3.305, 3.305, 3.305]}, "defects": [{"defect": "Ga on the Ta site", "the added resistivity in the dilute limit, in µΩ·cm per at.%, as a mean over directions": {"r²SCAN": 5.65, "PBEsol": 5.28, "RPBE": 5.65, "LAK": 6.51}, "the methods' range, as % of their mean": 21, "that resistivity from the small cell, in r²SCAN": {"relaxed": 5.53, "with the host's atoms left on their sites": 5.37, "relaxed, with spin–orbit coupling": 5.59}, "the relaxed defect, in r²SCAN": {"nearest atoms' distances from it, Å (and those of their sites in the perfect crystal)": ["8 Ta at 2.87 (2.86)", "6 Ta at 3.31 (3.31)"], "largest move of a host atom, Å": 0.01, "swelling of the crystal at a fixed number of sites, Å³, from the stress": -2.9, "Bader charge, e": -0.76}, "search": {"starts": 1}}], "series": ["The resistivity of Ga in place of an atom in conductors for wiring", "The resistivity of foreign atoms on the Ta site of Ta"], "structures, in r²SCAN": {"crystal": {"primitive vectors, Å": [[-1.6527, 1.6527, 1.6527], [1.6527, -1.6527, 1.6527], [1.6527, 1.6527, -1.6527]], "atoms, Å": ["Ta 0 0 0"], "supercell, in primitive vectors": [[6, 0, 0], [0, 6, 0], [0, 0, 6]]}, "Ga on the Ta site": {"place in the crystal, Å": [0.0, 0.0, 0.0], "nearest atoms, from there": ["Ga 0 0 0", "Ta 1.659 1.659 -1.659", "Ta -1.659 -1.659 1.659", "Ta 1.659 -1.659 1.659", "Ta -1.659 1.659 -1.659", "Ta -1.659 1.659 1.659", "Ta 1.659 1.659 1.659", "Ta 1.659 -1.659 -1.659", "Ta -1.659 -1.659 -1.659", "Ta 3.305 0 0", "Ta -3.305 0 0", "Ta 0 3.305 0", "Ta 0 0 3.305", "Ta 0 -3.305 0", "Ta 0 0 -3.305", "Ta 0 -3.301 3.301", "Ta 0 3.301 -3.301", "Ta -3.301 0 3.301", "Ta 3.301 3.301 0", "Ta 3.301 0 3.301", "Ta -3.301 3.301 0", "Ta 0 3.301 3.301", "Ta 0 -3.301 -3.301", "Ta 3.301 0 -3.301", "Ta 3.301 -3.301 0", "Ta -3.301 0 -3.301", "Ta -3.301 -3.301 0"]}}, "run_times": ["r²SCAN relaxation of the perfect crystal in our DFT code (1 atoms): 8 s on 8 vCPUs (AMD EPYC).", "r²SCAN relaxations from several starts, without symmetry, in our DFT code (64 atoms): 2,609 s on 16 vCPUs (Intel Xeon).", "r²SCAN search for lower electronic states in our DFT code, in which at least one calculation stopped for want of memory: 1,999 s on 16 vCPUs (AMD EPYC 9755).", "r²SCAN search for lower electronic states in our DFT code (64 atoms): 56 s on one H100.", "PBEsol stresses of the perfect crystal, for its volume, in our DFT code (1 atoms): 8 s on 8 vCPUs (AMD EPYC).", "PBEsol search for lower electronic states in our DFT code (64 atoms): 365 s on 16 vCPUs (Intel Xeon).", "RPBE stresses of the perfect crystal, for its volume, in our DFT code (1 atoms): 8 s on 8 vCPUs (AMD EPYC).", "RPBE search for lower electronic states in our DFT code (64 atoms): 308 s on 16 vCPUs (AMD EPYC).", "r²SCAN relaxation in our DFT code (216 atoms): 330 s on 16 vCPUs (AMD EPYC).", "r²SCAN residual resistivity in our DFT code, in which at least one calculation stopped for want of memory: 1,644 s on 16 vCPUs (Intel Xeon).", "r²SCAN residual resistivity in our DFT code (216 atoms): 37 s on one H100.", "PBEsol residual resistivity in our DFT code, in which at least one calculation stopped for want of memory: 1,105 s on 16 vCPUs (AMD EPYC 9755).", "PBEsol residual resistivity in our DFT code (216 atoms): 28 s on one H100.", "RPBE residual resistivity in our DFT code, in which at least one calculation stopped for want of memory: 383 s on 16 vCPUs (AMD EPYC).", "RPBE residual resistivity in our DFT code (216 atoms): 30 s on one H100.", "LAK stresses of the perfect crystal, for its volume, in our DFT code (1 atoms): 8 s on 8 vCPUs (AMD EPYC).", "LAK residual resistivity in our DFT code, in which at least one calculation stopped for want of memory: 110 s on 16 vCPUs (AMD EPYC 9R45).", "LAK residual resistivity in our DFT code (216 atoms): 69 s on one H100.", "r²SCAN residual resistivity in our DFT code, 2 runs (64 atoms): 69 to 135 s each on 16 vCPUs (AMD EPYC, Intel Xeon).", "r²SCAN+SOC residual resistivity in our DFT code (64 atoms): 638 s on 16 vCPUs (AMD EPYC).", "r²SCAN single point on the perfect supercell in our DFT code, 2 runs (64 to 216 atoms): 75 to 311 s each on 16 vCPUs (Intel Xeon, Intel Xeon 6975P-C).", "PBEsol single point on the perfect supercell in our DFT code (216 atoms): 241 s on 16 vCPUs (Intel Xeon 6975P-C).", "RPBE single point on the perfect supercell in our DFT code (216 atoms): 141 s on 16 vCPUs (AMD EPYC).", "r²SCAN stresses of the perfect crystal, for its volume, in our DFT code (1 atoms): 9 s on 8 vCPUs (AMD EPYC)."]}